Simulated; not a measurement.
{"formula": "InUBr6", "space_group": "C2/m", "property": "band gap", "method": {"name": "HSE06, without phonons or spin–orbit coupling", "program": "dft", "known_error": "We have no test on such magnets, and in our tests on four magnetic dioxides of actinides HSE06 missed the measured gap by 0.3 eV on average."}, "notes": ["Whether the gap is direct is judged in the zone of the magnetic cell, which is twice as large as the crystal's primitive cell and folds its bands.", "Spin–orbit coupling, which is left out, splits a partly filled f shell, and may change this gap markedly.", "The remaining notes are on the crystal's structure and ground state.", "A partly filled 5f shell has several states in r²SCAN, and a calculation can end in one that is up to 0.1 eV per atom above the lowest, with another gap and another ranking of the magnetic orders.", "The ground state's moments on uranium are the spins alone, without the orbital moments that spin–orbit coupling brings. The real moments on uranium, and their order, may be quite different, or they may vanish.", "r²SCAN puts the filled 5f levels of uranium too high and the empty ones too low, so the real gap may be much wider than r²SCAN's, as it was by 1.5 to 2 eV in our tests of three dioxides.", "r²SCAN+rVV10 can choose the wrong magnetic order, or give one to a crystal that really has none."], "structure": {"cell": {"a": 7.507, "b": 11.244, "c": 7.027, "beta": 104.61}, "sites": [["In", "2a", 0, 0, 0], ["U", "2d", 0, 0.5, 0.5], ["Br", "4i", 0.2347, 0, 0.6945], ["Br", "8j", 0.1885, 0.3332, 0.747]], "relaxed_in": "r²SCAN+rVV10", "starting_structure": "a calculated one from the Alexandria database"}, "values": {"band_gap_eV": 1.49, "gap_type": "direct", "least_direct_gap_eV": 1.49, "band_gap_with_spin_orbit_eV": null}, "ground_state": {"method": "r²SCAN+rVV10", "program": "dft", "energy_above_hull_meV_per_atom": 131, "band_gap_eV": 0.92, "band_gap_with_spin_orbit_eV": 0.89, "magnetic_order": "antiferromagnetic"}, "notes_on_the_results": {"notes": ["HSE06 with spin–orbit coupling isn't set up here for magnets. The change that the coupling makes in r²SCAN+rVV10 would leave a gap of 1.46 eV, but what it does to this partly filled shell there needn't hold in HSE06."]}, "run_times": {"this_property": ["HSE06 single point with band energies, 2 runs (16 atoms, 18 k-points, bands at 8 k-points, spin-polarised): 7.9 to 11 min each on 32 vCPUs (Intel Xeon).", "PBEsol+U single point, 2 runs (16 atoms, 4 k-points, spin-polarised): 18 to 55 s each on 4 vCPUs (Intel Xeon).", "PBEsol+U search for the lowest filling of the orbitals (16 atoms, 4 k-points, spin-polarised, light settings): 3.6 min on 4 vCPUs (Intel Xeon).", "Together these used 10 vCPU-hours."]}}